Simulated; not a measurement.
{"formula": "K4OsO5", "space_group": "C2", "property": "relaxed structure and formation energy", "method": {"name": "r²SCAN", "program": "dft", "known_error": "On oxides and halides in our tests, it missed measured formation enthalpies by 0.07 eV per atom and volumes by 1% on average. Its competing phases and elements may have used any of our builds. Put on one zero, their energies agreed within 0.13 meV per atom in nine of ten, but about one magnetic run in fifty ended in another state."}, "notes": ["DFT took every step of the relaxation. No distortion of lower symmetry was looked for, except any that an order of spins or orbitals brings, so the crystal may be unstable against one.", "The values with spin–orbit coupling rest on a further run, with no atom moved and the spins started along c. All the others leave it out.", "The hull is built from a list of measured and predicted phases of these elements, in the same method. Most of those were relaxed by a learned potential and then loosely by DFT, which in a few left the potential's cell as it was.", "In our tests the cohesive energies of 22 transition metals missed by 0.4 eV per atom on average, and a compound carries its elements' errors in proportion.", "A label such as K1 counts that element's sites, in the structure's order.", "The formation energy is relative to bcc K, hcp Os and O₂ molecules.", "Its gap is called direct or indirect in the zone of the magnetic cell, which is twice as large as the crystal's primitive cell and folds its bands.", "With spin–orbit coupling a gap in r²SCAN is usually too narrow, so it needn't be nearer the real one than the gap without.", "The magnetic orders were compared without spin–orbit coupling, which is strong on Os, and can change which is lowest.", "r²SCAN can choose the wrong magnetic order, or give one to a crystal that really has none."], "caution": "Some of these results are doubtful; see the notes after them.", "structure": {"cell": {"a": 11.155, "b": 5.653, "c": 7.565, "beta": 130.4}, "sites": [["K", "4c", 0.1206, 0, 0.8314], ["K", "4c", 0.1943, 0.5343, 0.6033], ["Os", "2a", 0, 0.4833, 0], ["O", "2a", 0, 0.1642, 0], ["O", "4c", 0.0739, 0.493, 0.8235], ["O", "4c", 0.1838, 0.6216, 0.2456]], "relaxed_in": "r²SCAN", "before_relaxation": {"source": "a calculated one from the Alexandria database", "space_group": "I4", "cell": {"a": 8.19, "c": 5.529}, "sites": [["K", "8c", 0.1059, 0.2967, 0], ["Os", "2a", 0, 0, 0.4491], ["O", "2a", 0, 0, 0.118], ["O", "8c", 0.0697, 0.2213, 0.516]]}}, "values": {"formation_energy_eV_per_atom": -1.546, "energy_above_hull_meV_per_atom": 24, "cohesive_energy_eV_per_atom": 4.12, "band_gap_eV": 1.32, "gap_is_direct": false, "least_direct_gap_eV": 1.34, "density_g_per_cm3": 3.9, "volume_Å3_per_atom": 18.17, "magnetic_order": "antiferromagnetic", "kind_of_order_is_decided_in_this_method": true, "net_moment_μB_per_formula_unit": 0.0, "formation_energy_with_spin_orbit_eV_per_atom": -1.545, "band_gap_with_spin_orbit_eV": 1.04, "dimensions_of_bonding": 3, "is_polar": true, "nearest_neighbours_Å": {"Os–O": 1.8, "K–O": 2.55}, "neighbours": {"K1": "5 O at 2.55 to 2.91 Å [1 more O at 3.47 Å]", "K2": "6 O (5 at 2.57 to 2.81 and 1 at 3.49 Å) and 1 K at 3.34 Å [2 more O at 4.13 to 4.20 Å]", "Os": "5 O (1 at 1.80, 2 at 1.82 and 2 at 1.97 Å) [OsO₅ trigonal bipyramid]", "O1": "1 Os at 1.80 Å and 4 K (2 at 2.55 and 2 at 2.81 Å)", "O2": "1 Os at 1.97 Å and 5 K at 2.63 to 2.91 Å", "O3": "1 Os at 1.82 Å and 5 K (3 at 2.57 to 2.69 and 2 at 3.47 to 3.49 Å)"}, "shortest_distances_of_other_pairs_Å": {"K–Os": 3.54}, "lowest_mixture_of_other_formulas": [{"formula": "K5OsO6", "space_group": "C2/m", "share_of_atoms": 0.4, "formation_energy_eV_per_atom": -1.544, "structure_is_by_analogy": true}, {"formula": "K4OsO4", "space_group": "I4/m", "share_of_atoms": 0.3, "formation_energy_eV_per_atom": -1.473, "structure_is_by_analogy": true}, {"formula": "K3OsO5", "space_group": "P3_121", "share_of_atoms": 0.3, "formation_energy_eV_per_atom": -1.593, "structure_is_by_analogy": true}], "energy_above_that_mixture_meV_per_atom": -8}, "notes_on_the_results": {"notes": ["The crystal's relaxation began in space group I4 with 10 atoms in the primitive cell, and didn't keep that symmetry.", "Started from a learned potential's guess instead, DFT relaxes the crystal into another form, which isn't clearly lower.", "The crystal lies 24 meV per atom above another structure of this formula, one built by analogy with a form of K₄MoO₅, in space group P-1. That structure has a formation energy of −1.570 eV per atom and 17.8 Å³ per atom, and is listed with 60 atoms in its primitive cell. On its own mesh of k-points, that structure's gap is 1.2 eV in r²SCAN (a full calculation may find another magnetic order, and a gap that differs by about 1 eV).", "Without a U, the gap in r²SCAN of a compound with moments on an open d shell can be several times too narrow."]}, "run_times": {"relaxation_and_ground_state": ["The learned potential PET-MAD, first guess at the structure, which DFT may not use (10 atoms): 9 s on 4 vCPUs (AMD EPYC).", "r²SCAN single point, 20 runs: from 6 s (10 atoms, 160 k-points, light settings) to 2.1 min (20 atoms, 96 k-points, spin-polarised, light settings) on 4 vCPUs, summing to 9.8 min.", "r²SCAN single point (20 atoms, 96 k-points, spin-polarised, light settings): 4 s on one H100 GPU.", "r²SCAN single point, 3 runs (20 atoms, spin-polarised): from 11 s (80 k-points, light settings) to 23 s (120 k-points) on 16 vCPUs, summing to 49 s.", "r²SCAN relaxation, 7 runs (spin-polarised): from 16 s (10 atoms, 96 k-points, 2 steps) to 82 s (10 atoms, 256 k-points, 5 steps) on 4 vCPUs, summing to 5.0 min.", "r²SCAN relaxation (20 atoms, 72 k-points, spin-polarised, 14 steps): 59 s on 16 vCPUs (AMD EPYC).", "r²SCAN relaxation (20 atoms, 48 k-points, spin-polarised, 2 steps): 4 s on one H100 GPU.", "r²SCAN single point with band energies, 2 runs (20 atoms, 120 k-points, spin-polarised): 17 s (bands at 36 k-points) and 42 s (bands at 64 k-points) on 16 vCPUs.", "r²SCAN single point with band energies (20 atoms, 24 k-points, bands at 13 k-points, spin-polarised): 18 s on 4 vCPUs (AMD EPYC 9R45).", "r²SCAN+SOC single point with band energies, 2 runs (20 atoms, 24 k-points): 3 s (bands at 13 k-points) and 4 s (with a search for the band edges over many further k-points) on one H100 GPU.", "Together these used 1.8 vCPU-hours and 14 s of an H100."]}}